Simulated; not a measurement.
{"formula": "LaCuMg2Se4", "space_group": "Cmcm", "property": "relaxed structure and formation energy", "method": {"name": "r²SCAN", "program": "dft", "known_error": "On compounds other than oxides and halides in our tests, it missed measured formation enthalpies by 0.06 eV per atom and volumes by 1.6% on average. Its competing phases and elements may have used any of our builds. Put on one zero, their energies agreed within 0.13 meV per atom in nine of ten, but about one magnetic run in fifty ended in another state."}, "notes": ["A learned potential took the relaxation's first steps, and DFT finished it. No distortion of lower symmetry was looked for, except any that an order of spins or orbitals brings, so the crystal may be unstable against one.", "The hull is built from a list of measured and predicted phases of these elements, in the same method. Most of those were relaxed by a learned potential and then loosely by DFT, which in a few left the potential's cell as it was.", "In our tests the cohesive energies of 22 transition metals missed by 0.4 eV per atom on average, and a compound carries its elements' errors in proportion.", "A label such as Se1 counts that element's sites, in the structure's order.", "Our list of phases has no other structure of this formula, so none was compared.", "r²SCAN puts Cu's and Ag's filled d levels too high, so such a compound's gap is typically 0.6 to 1.1 eV too narrow, and can close."], "values": {"formation_energy_eV_per_atom": -1.46, "energy_above_hull_meV_per_atom": 48, "cohesive_energy_eV_per_atom": 4.13, "band_gap_eV": 1.31, "gap_is_direct": false, "least_direct_gap_eV": 1.7, "density_g_per_cm3": 5.32, "volume_Å3_per_atom": 22.12, "magnetic_order": "none", "dimensions_of_bonding": 3, "is_polar": false, "nearest_neighbours_Å": {"Cu–Se": 2.4, "Mg–Se": 2.68, "La–Se": 3.01}, "neighbours": {"La": "8 Se (2 at 3.01, 4 at 3.06 and 2 at 3.73 Å) and 3 Cu (1 at 3.56 and 2 at 3.59 Å) [1 more Se at 4.29 Å]", "Cu": "4 Se (2 at 2.40 and 2 at 2.43 Å) [CuSe₄ tetrahedron, angles 99 to 113°]", "Mg": "6 Se at 2.68 to 2.87 Å [MgSe₆ octahedron, angles 84 to 95°]", "Se1": "4 Mg at 2.71 Å and 2 La at 3.73 Å", "Se2": "2 Cu at 2.40 Å (113° apart), 2 Mg at 2.77 Å and 2 La at 3.01 Å", "Se3": "1 Cu at 2.43 Å, 3 Mg (1 at 2.68 and 2 at 2.87 Å) and 2 La at 3.06 Å"}, "shortest_distances_of_other_pairs_Å": {"Cu–Mg": 3.29, "Mg–Mg": 3.64}, "lowest_mixture_of_other_formulas": [{"formula": "MgSe", "space_group": "P6_3mc", "share_of_atoms": 0.5, "formation_energy_eV_per_atom": -1.473, "structure_is_from": "the Materials Project"}, {"formula": "LaCuSe2", "space_group": "P2_1/c", "share_of_atoms": 0.5, "formation_energy_eV_per_atom": -1.544, "structure_is_from": "the Materials Project"}], "energy_above_that_mixture_meV_per_atom": 48}, "structure": {"cell": {"a": 4.01, "b": 13.065, "c": 13.51}, "sites": [["La", "4c", 0, 0.1211, 0.25], ["Cu", "4c", 0, 0.8487, 0.25], ["Mg", "8f", 0, 0.3742, 0.0583], ["Se", "4a", 0, 0, 0], ["Se", "4c", 0, 0.4494, 0.25], ["Se", "8f", 0, 0.2722, 0.6137]], "relaxed_in": "r²SCAN", "before_relaxation": {"source": "a calculated one from the Alexandria database", "space_group": "Cmcm", "cell": {"a": 4.026, "b": 13.112, "c": 13.593}, "sites": [["La", "4c", 0, 0.1227, 0.25], ["Cu", "4c", 0, 0.8494, 0.25], ["Mg", "8f", 0, 0.3745, 0.0596], ["Se", "4a", 0, 0, 0], ["Se", "4c", 0, 0.4518, 0.25], ["Se", "8f", 0, 0.2727, 0.6136]]}}, "notes_on_the_results": {"notes": ["Through its 8 Se, La shares faces with 2 La, edges with 3 Cu and 10 Mg, and corners with 2 La, 2 Cu and 4 Mg. Through its 4 Se, Cu shares edges with 3 La and 4 Mg, and corners with 2 La, 2 Cu (Cu–Se–Cu 113°) and 2 Mg. Through its 6 Se, Mg shares edges with 5 La, 2 Cu and 5 Mg, and corners with 2 La, 1 Cu and 3 Mg (Mg–Se–Mg 138 to 180°).", "The formation energy is relative to double hcp La, fcc Cu, hcp Mg and trigonal Se.", "The MgSe in the mixture lies 11 meV per atom below a measured form, which is in space group Fm-3m (COD 9008673).", "No moments survive from a start with parallel spins.", "The band gap is indirect, from Γ to the zone-boundary point k = (0, 1, 0). The least direct gap lies at the zone-boundary point k = (0, 1, 0). Here k is in the reciprocal axes of the conventional cell."]}, "run_times": {"relaxation_and_ground_state": ["The learned potential PET-MAD, first guess at the structure, which DFT may not use (16 atoms): 13 s on 4 vCPUs (AMD EPYC).", "r²SCAN single point, 2 runs (16 atoms): 20 s (24 k-points, spin-polarised) and 20 s (108 k-points) on 4 vCPUs (Intel Xeon).", "r²SCAN relaxation (16 atoms, 24 k-points, 7 steps): 28 s on 4 vCPUs (Intel Xeon).", "r²SCAN single point with band energies (16 atoms, 24 k-points, bands at 61 k-points): 11 s on 16 vCPUs (AMD EPYC).", "r²SCAN single point with band energies (16 atoms, 24 k-points, bands at 10 k-points): 14 s on 4 vCPUs (Intel Xeon).", "Together these used 9.3 vCPU-minutes."]}}